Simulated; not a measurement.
{"subject": "A step of wet etching: the Si–C bond of Si(OSiH₃)₃–CH₃, attacked in water by H₂SO₅, as an oxidant, with 3 further water molecules", "context": "The cluster is a free molecule that stands for one site of a low-k organosilicate, with no lattice to hold it. The etchant is met in sulfuric acid with H₂O₂. Clusters and etchants are crossed systematically, so this needn't be a workable etch, and one step's rate isn't a film's etch rate.", "cluster_smiles": "[SiH3]O[Si:1](O[SiH3])(O[SiH3])[CH3:2]", "etchant_smiles": "[OH:3][O:4]S(O)(=O)=O", "numbered_atoms": "1 is the centre, 2 leaves it, and 3 or an atom like it attacks, and parts from 4. Protons on N, O, S and halogens are free to move, so the names are of the starting forms.", "total_charge": 0, "method": {"search": "A learned potential (OrbMol-v2), with a correction for the solvent that we fitted to DFT, searched at random for the complexes, intermediates and saddles, with protons passing directly or by way of the other molecules. It kept only paths on which the named etchant breaks the named bond, though a water may bind the centre too, and which leave the cluster's other bonds whole. So an attack by another of the molecules, on another bond or on a capping group may be faster. Most of that search ran on a quicker network that we taught to copy the potential, which then refined the lowest. All structures are closed shells, so no path by way of radicals, or of the solid's own electrons and holes, was searched.", "structures_and_vibrations": "B3LYP-D4 in PySCF, in a C-PCM continuum of water with SMD's radii (but at least 2 Å for metals), then converged the lowest candidates, followed each saddle downhill to both its ends by relaxations in short steps, and gave the vibrations, by differences of its forces. Its basis is def2-SVP on H to F, and def2-TZVP on heavier atoms without the main groups' f functions, with diffuse functions on N, chalcogens and halogens. Every structure, vibration and energy here is from DFT or beyond. ", "energies": "Final energies are single points by PySCF, in the def2-TZVPD basis with density fitting, in SMD's continuum of water at 25 °C, with SMD18's radii for Br and I and at least 2 Å for each metal. Elements past Kr have def2's scalar-relativistic core potentials, and there is no other relativity, no spin–orbit coupling and no counterpoise correction. The second continuum is C-PCM, with 1.2 times the van der Waals radii (1.32 Å for H, and at least 2.4 Å for metals) and no surface tensions. The values in a vacuum are on the same structures. There most ions with two or more negative charges don't bind their last electrons, which only the basis holds in. CCSD(T) is a composite estimate of its basis limit in a vacuum, with ωB97M-V's solvation energy added: Hartree–Fock in quadruple zeta, MP2's correlation extrapolated from triple and quadruple zeta (both by PySCF), and Psi4's DLPNO-CCSD(T) less its local MP2 in triple zeta, with its normal cut-offs, but for a tight one on pairs and looser ones on triples. The bases are jun-cc-pV(n+d)Z for H, B to F and Al to Cl, cc-pwCVnZ for the d block, and aug-cc-pwCVnZ less its highest diffuse shell for the heavier p block, with core potentials from Cu on. The d block's outer cores and the heavier p block's d shells are correlated, and other cores are frozen. On 14 small reactions of ours, the local approximation was 0.014 eV (0.6% of their mean size) from canonical CCSD(T) on average, and at most 0.04 eV (3%), and bound every complex a little too weakly.", "charges_and_bond_orders": "Charges, Wiberg's bond orders (both in intrinsic atomic orbitals) and frontier levels are ωB97M-V's in SMD. Atoms are numbered by their lines in that point's own structure, and angles are in degrees.", "free_energies": "A free energy adds to each method's energy the zero-point and thermal terms of a rigid rotor and harmonic oscillator, with Grimme's free-rotor entropy for soft modes, at 1 mol/L. Each state is the lowest arrangement that was found for it, with no symmetry number or entropy of conformers, so values are for one bond. Changes of conformer and of hydrogen bonds, the moves of protons away from an intermediate's centre or within the reactants' and products' complexes, and a metal's uptake of water are all taken to be fast.", "barriers_and_rates": "The barrier is the largest rise in free energy along the path, from the separate reactants, their complex, or any intermediate that is reached before that rise's top. B3LYP-D4, with estimated thermal terms, judges which minima off the path are so reached. But where such a minimum seemed deep enough to raise the barrier, and its way in lay within about 30 kJ/mol of that top, ωB97M-V at 25 °C settles it for all methods. Every method's barrier is along the path that is lowest by ωB97M-V, which needn't be its own lowest. Rates are Eyring's, with no tunnelling or recrossing. The continuum is that of pure water at 25 °C at every temperature, which is a rough stand-in for a hot or concentrated bath, and its own entropy is counted in the energy. Bringing molecules together costs a gas's entropy here, so a barrier from the separate reactants probably grows too fast with temperature, by roughly 15 kJ/mol in 100 K, and these rates give no reliable activation energy."}, "known_errors": "These calculations missed their check against measurements, in every method. On 31 measured rates of molecules in water, ωB97M-V's barriers are 13 kJ/mol (17%) off on average, which is over a hundredfold in rate. It orders 49 of 53 clearly different pairs of molecules' rates rightly, but its differences are about as far off as the measured ones are large. Against 19 etch rates of Si, Ge and their compounds, each taken as one site's barrier, it's 27 kJ/mol (30%) off, and orders only 16 of 21 clear pairs rightly, so it doesn't predict selectivities. Its 22 activation energies are 30 kJ/mol (51%) too low on average. No molecule tested an oxidation, fluoride's attack on Si, or any bond of Si or Ge but Si–O, and nothing tested HfO₂, ZrO₂, a low-k film or any III–V compound but AlN. In our oxidations by peroxides, ωB97M-V is on average 14 kJ/mol (about 12% of the barrier) above CCSD(T) at 100 highest saddles whose O–O is over 1.7 Å, by up to 49, but on average level with it at 292 shorter ones. So a barrier with a long O–O is probably too high, and its choice between two mechanisms with unlike O–O lengths is unreliable. The products' complex is the lowest oxidised form that was found, which may lie further steps beyond the last saddle. In our own tests, three new searches in place of the one, with an earlier and less thorough way of following them up, moved 102 barriers by 4 kJ/mol (6%) on average, 13 of them by over 10, and by at most 26. Converging and vibrating the structures again in a triple-zeta basis on every atom moved 21 smaller cases' barriers by 1.2 kJ/mol (1.4%) on average, and by at most 4. The forces leave out the grid's response. Adding it, on a finer grid, moved 34 structures' free energies by 0.3 kJ/mol on average (0.4% of a typical barrier), and by at most 3.", "separate_reactants": {"about": "The zero of every level is the cluster alone at 1 mol/L, and the etchant together with its waters at 1 mol/L, each in the continuum. That leaves out the coming together of HSO₅⁻ and H₃O⁺ from a dilute bath, whose free energy is +20 kJ/mol by ωB97M-V at 1 mol/L, from three waters round each.", "cluster": {"centre": "Si2", "centre's_charge": 1.84, "centre's_neighbours": [{"atoms": "Si2–C1", "group": "CH₃, which leaves", "length_ang": 1.834, "bond_order": 0.82, "charge": -0.93}, {"atoms": "Si2–O3", "group": "O(Si)", "length_ang": 1.637, "bond_order": 0.72, "charge": -1.01, "hydrogen_bonds_accepted": 0, "angle_from_the_leaving_atom": 111}, {"atoms": "Si2–O5", "group": "O(Si)", "length_ang": 1.637, "bond_order": 0.72, "charge": -1.01, "hydrogen_bonds_accepted": 0, "angle_from_the_leaving_atom": 111}, {"atoms": "Si2–O7", "group": "O(Si)", "length_ang": 1.637, "bond_order": 0.72, "charge": -1.01, "hydrogen_bonds_accepted": 0, "angle_from_the_leaving_atom": 111}], "highest_filled_eV": -10.901, "lowest_empty_eV": 0.839}, "etchant_with_its_waters": {"molecules": "HSO₅⁻ + H₃O⁺ + 2 H₂O", "highest_filled_eV": -10.793}}, "mechanism": "oxidation in several steps", "lowest_path_found": [{"point": "the reactants' complex", "molecules": "Si₄CH₁₂O₃ + HSO₅⁻ + H₃O⁺ + 2 H₂O", "free_energy_at_25_C_kJ_per_mol": {"ωB97M-V": 30.9, "PBE0-D3(BJ)": 29.4, "r²SCAN-D4": 28.6, "LC-ωPBE-D3(BJ)": 28.6, "ωB97M-V in C-PCM": 32.2}, "energy_without_thermal_terms_by_ωB97M-V_kJ_per_mol": -33.4, "centre": "Si3", "centre's_charge": 1.83, "centre's_neighbours": [{"atoms": "Si3–C8", "group": "CH₃, which leaves", "length_ang": 1.836, "bond_order": 0.81, "charge": -0.94}, {"atoms": "Si3–O2", "group": "O(Si)", "length_ang": 1.645, "bond_order": 0.71, "charge": -1.0, "hydrogen_bonds_accepted": 1, "angle_from_the_leaving_atom": 111}, {"atoms": "Si3–O4", "group": "O(Si)", "length_ang": 1.646, "bond_order": 0.71, "charge": -0.99, "hydrogen_bonds_accepted": 1, "angle_from_the_leaving_atom": 112}, {"atoms": "Si3–O6", "group": "O(Si)", "length_ang": 1.624, "bond_order": 0.75, "charge": -1.0, "hydrogen_bonds_accepted": 0, "angle_from_the_leaving_atom": 113}]}, {"point": "saddle 1", "what": "Between the two ends of its descents, Si3–O9 forms, H30 moves from O12 to O6 and H35 moves from O9 to O16.", "unstable_mode_per_cm": "230i", "that_mode_mostly_changes": ["O16–H35", "O9–H35"], "free_energy_at_25_C_kJ_per_mol": {"ωB97M-V": 112.9, "PBE0-D3(BJ)": 114.6, "r²SCAN-D4": 111.6, "LC-ωPBE-D3(BJ)": 112.1, "ωB97M-V in C-PCM": 104.2}, "energy_without_thermal_terms_by_ωB97M-V_kJ_per_mol": 61.1, "centre": "Si3", "centre's_charge": 1.79, "centre's_neighbours": [{"atoms": "Si3–C8", "group": "CH₃, which leaves", "length_ang": 1.842, "bond_order": 0.84, "charge": -0.9}, {"atoms": "Si3–O2", "group": "O(Si)", "length_ang": 1.677, "bond_order": 0.64, "charge": -1.02, "hydrogen_bonds_accepted": 0, "angle_from_the_leaving_atom": 101}, {"atoms": "Si3–O4", "group": "O(Si)", "length_ang": 1.623, "bond_order": 0.76, "charge": -0.99, "hydrogen_bonds_accepted": 0, "angle_from_the_leaving_atom": 123}, {"atoms": "Si3–O6", "group": "OH(Si)", "length_ang": 1.761, "bond_order": 0.53, "charge": -0.81, "hydrogen_bonds_accepted": 0, "angle_from_the_leaving_atom": 118}, {"atoms": "Si3–O9", "group": "OH(O)", "length_ang": 2.205, "bond_order": 0.24, "charge": -0.42, "hydrogen_bonds_accepted": 0, "angle_from_the_leaving_atom": 83}], "other_changing_bonds": [{"atoms": "O6–H30", "length_ang": 1.039, "bond_order": 0.6}, {"atoms": "O9–H35", "length_ang": 1.149, "bond_order": 0.48}, {"atoms": "O12–H30", "length_ang": 1.488, "bond_order": 0.2}, {"atoms": "O16–H35", "length_ang": 1.273, "bond_order": 0.36}]}, {"point": "intermediate 1", "what": "an adduct", "molecules": "Si₄CH₁₃SO₈⁻ + H₃O⁺ + 2 H₂O", "free_energy_at_25_C_kJ_per_mol": {"ωB97M-V": 110.4, "PBE0-D3(BJ)": 110.3, "r²SCAN-D4": 105.4, "LC-ωPBE-D3(BJ)": 109.7, "ωB97M-V in C-PCM": 109.6}, "energy_without_thermal_terms_by_ωB97M-V_kJ_per_mol": 38.4, "centre": "Si3", "centre's_charge": 1.77, "centre's_neighbours": [{"atoms": "Si3–C8", "group": "CH₃, which leaves", "length_ang": 1.862, "bond_order": 0.8, "charge": -0.91}, {"atoms": "Si3–O2", "group": "O(Si)", "length_ang": 1.729, "bond_order": 0.56, "charge": -1.02, "hydrogen_bonds_accepted": 0, "angle_from_the_leaving_atom": 97}, {"atoms": "Si3–O4", "group": "OH(Si)", "length_ang": 1.793, "bond_order": 0.51, "charge": -0.81, "hydrogen_bonds_accepted": 0, "angle_from_the_leaving_atom": 122}, {"atoms": "Si3–O6", "group": "O(Si)", "length_ang": 1.67, "bond_order": 0.7, "charge": -0.99, "hydrogen_bonds_accepted": 1, "angle_from_the_leaving_atom": 123}, {"atoms": "Si3–O9", "group": "O(O)", "length_ang": 1.847, "bond_order": 0.47, "charge": -0.5, "hydrogen_bonds_accepted": 1, "angle_from_the_leaving_atom": 88}]}, {"point": "saddle 2", "what": "Between the two ends of its descents, C8–O9 forms, Si3–C8 breaks, O9–O10 breaks and H31 moves from O4 to O12.", "unstable_mode_per_cm": "550i", "that_mode_mostly_changes": ["O9–O10", "C8–O9"], "free_energy_at_25_C_kJ_per_mol": {"ωB97M-V": 173.3, "PBE0-D3(BJ)": 155.0, "r²SCAN-D4": 120.6, "LC-ωPBE-D3(BJ)": 191.6, "ωB97M-V in C-PCM": 171.7}, "energy_without_thermal_terms_by_ωB97M-V_kJ_per_mol": 108.2, "centre": "Si3", "centre's_charge": 1.8, "centre's_neighbours": [{"atoms": "Si3–C8", "group": "CH₃, which leaves", "length_ang": 1.979, "bond_order": 0.58, "charge": -0.79}, {"atoms": "Si3–O2", "group": "O(Si)", "length_ang": 1.698, "bond_order": 0.6, "charge": -1.01, "hydrogen_bonds_accepted": 0, "angle_from_the_leaving_atom": 93}, {"atoms": "Si3–O4", "group": "O(Si)", "length_ang": 1.698, "bond_order": 0.63, "charge": -0.96, "hydrogen_bonds_accepted": 1, "angle_from_the_leaving_atom": 122}, {"atoms": "Si3–O6", "group": "O(Si)", "length_ang": 1.674, "bond_order": 0.68, "charge": -0.99, "hydrogen_bonds_accepted": 1, "angle_from_the_leaving_atom": 123}, {"atoms": "Si3–O9", "group": "O(O)", "length_ang": 1.742, "bond_order": 0.53, "charge": -0.47, "hydrogen_bonds_accepted": 1, "angle_from_the_leaving_atom": 72}], "other_changing_bonds": [{"atoms": "O4–H31", "length_ang": 1.504, "bond_order": 0.18}, {"atoms": "C8–O9", "length_ang": 2.197, "bond_order": 0.26}, {"atoms": "O9–O10", "length_ang": 1.739, "bond_order": 0.61}, {"atoms": "O12–H31", "length_ang": 1.037, "bond_order": 0.64}]}, {"point": "the products' complex", "molecules": "Si₄CH₁₂O₄ + HSO₄⁻ + H₃O⁺ + 2 H₂O", "free_energy_at_25_C_kJ_per_mol": {"ωB97M-V": -312.8, "PBE0-D3(BJ)": -312.8, "r²SCAN-D4": -305.7, "LC-ωPBE-D3(BJ)": -320.4, "ωB97M-V in C-PCM": -313.5}, "energy_without_thermal_terms_by_ωB97M-V_kJ_per_mol": -379.3, "centre": "Si3", "centre's_charge": 1.94, "centre's_neighbours": [{"atoms": "Si3–C8", "group": "CH₃(O), which leaves", "length_ang": 2.725, "bond_order": 0, "charge": -0.22}, {"atoms": "Si3–O2", "group": "O(Si)", "length_ang": 1.61, "bond_order": 0.75, "charge": -1.01, "hydrogen_bonds_accepted": 0}, {"atoms": "Si3–O4", "group": "O(Si)", "length_ang": 1.598, "bond_order": 0.78, "charge": -1.0, "hydrogen_bonds_accepted": 0}, {"atoms": "Si3–O6", "group": "O(Si)", "length_ang": 1.64, "bond_order": 0.7, "charge": -0.99, "hydrogen_bonds_accepted": 1}, {"atoms": "Si3–O9", "group": "O(C)", "length_ang": 1.638, "bond_order": 0.7, "charge": -0.72, "hydrogen_bonds_accepted": 1}]}], "barrier": {"at_25_C_kJ_per_mol": {"ωB97M-V": 173.3, "PBE0-D3(BJ)": 155.0, "r²SCAN-D4": 120.6, "LC-ωPBE-D3(BJ)": 191.6, "ωB97M-V in C-PCM": 171.7}, "range_over_the_methods_kJ_per_mol": 71.0, "that_range_as_percent_of_ωB97M-V's_barrier": 41, "by_ωB97M-V_it_runs": "from the separate reactants to saddle 2", "its_parts_by_ωB97M-V_kJ_per_mol": {"energy_in_a_vacuum": 26.1, "the_continuum": 82.1, "zero_point_energy": 2.4, "thermal_enthalpy": -3.1, "minus_T_times_entropy": 65.8}, "the_same_rise_by_the_structures'_B3LYP-D4_kJ_per_mol": 152.9}, "rates": [{"celsius": 25, "barrier_by_ωB97M-V_kJ_per_mol": 173.3, "log10_of_the_rate_per_second_with_1_mol_per_L_of_etchant_with_its_parts_together": {"ωB97M-V": -17.6, "PBE0-D3(BJ)": -14.4, "r²SCAN-D4": -8.3, "LC-ωPBE-D3(BJ)": -20.8, "ωB97M-V in C-PCM": -17.3}}, {"celsius": 80, "barrier_by_ωB97M-V_kJ_per_mol": 185.1, "log10_of_the_rate_per_second_with_1_mol_per_L_of_etchant_with_its_parts_together": {"ωB97M-V": -14.5, "PBE0-D3(BJ)": -11.8, "r²SCAN-D4": -6.7, "LC-ωPBE-D3(BJ)": -17.2, "ωB97M-V in C-PCM": -14.3}}, {"celsius": 130, "barrier_by_ωB97M-V_kJ_per_mol": 195.7, "log10_of_the_rate_per_second_with_1_mol_per_L_of_etchant_with_its_parts_together": {"ωB97M-V": -12.4, "PBE0-D3(BJ)": -10.1, "r²SCAN-D4": -5.6, "LC-ωPBE-D3(BJ)": -14.8, "ωB97M-V in C-PCM": -12.2}}], "another_path": {"mechanism": "oxidation in one step", "points": ["the reactants' complex", {"point": "saddle 3", "what": "Between the two ends of its descents, Si3–O9 forms, C8–O9 forms, Si3–C8 breaks, O9–O10 breaks, H30 moves from O9 to O16 and H31 moves from O17 to O12.", "unstable_mode_per_cm": "559i", "that_mode_mostly_changes": ["O9–O10", "C8–O9"], "free_energy_at_25_C_kJ_per_mol": {"ωB97M-V": 188.9, "PBE0-D3(BJ)": 166.6, "r²SCAN-D4": 130.3, "LC-ωPBE-D3(BJ)": 205.9, "ωB97M-V in C-PCM": 197.2}, "energy_without_thermal_terms_by_ωB97M-V_kJ_per_mol": 123.3, "centre": "Si3", "centre's_charge": 1.8, "centre's_neighbours": [{"atoms": "Si3–C8", "group": "CH₃, which leaves", "length_ang": 2.001, "bond_order": 0.56, "charge": -0.77}, {"atoms": "Si3–O2", "group": "O(Si)", "length_ang": 1.702, "bond_order": 0.6, "charge": -1.02, "hydrogen_bonds_accepted": 0, "angle_from_the_leaving_atom": 90}, {"atoms": "Si3–O4", "group": "O(Si)", "length_ang": 1.657, "bond_order": 0.69, "charge": -1.0, "hydrogen_bonds_accepted": 0, "angle_from_the_leaving_atom": 128}, {"atoms": "Si3–O6", "group": "O(Si)", "length_ang": 1.693, "bond_order": 0.63, "charge": -0.97, "hydrogen_bonds_accepted": 1, "angle_from_the_leaving_atom": 118}, {"atoms": "Si3–O9", "group": "O(O)", "length_ang": 1.74, "bond_order": 0.54, "charge": -0.48, "hydrogen_bonds_accepted": 1, "angle_from_the_leaving_atom": 71}], "other_changing_bonds": [{"atoms": "C8–O9", "length_ang": 2.179, "bond_order": 0.28}, {"atoms": "O9–O10", "length_ang": 1.765, "bond_order": 0.59}, {"atoms": "O12–H31", "length_ang": 1.457, "bond_order": 0.22}, {"atoms": "O17–H31", "length_ang": 1.047, "bond_order": 0.6}]}, "the products' complex"], "barrier_at_25_C_kJ_per_mol": {"ωB97M-V": 188.9, "PBE0-D3(BJ)": 166.6, "r²SCAN-D4": 130.3, "LC-ωPBE-D3(BJ)": 205.9, "ωB97M-V in C-PCM": 197.2}}, "net_reaction": {"about": "That bond's reaction with the neutral reagent, between separate molecules in the continuum with no explicit water, each at 1 mol/L but for water, which is pure. The path's own products may differ from these, as by taking up water. Against eight measured equilibria, ωB97M-V's net reactions are 28 kJ/mol (109%) too favourable for the four in which HF replaces a borate's OH, and 6 (47%) off on average for the rest.", "smiles": "C[Si](O[SiH3])(O[SiH3])O[SiH3] + O=S(=O)(O)OO >> CO[Si](O[SiH3])(O[SiH3])O[SiH3] + O=S(=O)(O)O", "free_energy_at_25_C_kJ_per_mol": {"ωB97M-V": -344.8, "PBE0-D3(BJ)": -337.8, "r²SCAN-D4": -333.4, "LC-ωPBE-D3(BJ)": -347.2, "CCSD(T)": -352.5, "ωB97M-V in C-PCM": -345.0}, "energy_without_thermal_terms_by_ωB97M-V_kJ_per_mol": -353.2}, "other_saddles_or_held_points": {"about": "These are the structures' own B3LYP-D4 energies, with no thermal terms, above the reactants' complex. None is on the paths above.", "list": [{"between": ["the reactants' complex", "an adduct"], "is_a_saddle": true, "energy_kJ_per_mol": 105.3, "changing_bonds_ang": ["Si–O 1.87", "O–H 1.88"]}, {"between": ["the products' complex", "an adduct"], "is_a_saddle": true, "energy_kJ_per_mol": 134.6, "changing_bonds_ang": ["Si–C 2.00", "C–O 2.17", "O–O 1.76", "O–H 1.46", "O–H 1.05"]}]}, "starts_in_the_search": 6270, "series": ["Si–CH₃, with OH or OSiH₃ on the centre, in which what changes is the number of OSiH₃ groups on the centre", "Si(OSiH₃)₃–CH₃ with each etchant"], "structures_ang": {"the separate cluster": ["C -0.436 2.514 -1.015", "Si -0.142 0.832 -0.345", "O -1.552 0.116 0.077", "Si -2.288 -0.923 1.121", "O 0.814 0.897 0.982", "Si 1.932 0.108 1.898", "O 0.594 -0.116 -1.459", "Si 0.783 -1.652 -2.021", "H 0.515 2.979 -1.320", "H -0.908 3.155 -0.255", "H -1.099 2.469 -1.893", "H -1.984 -0.538 2.520", "H -1.806 -2.304 0.877", "H -3.748 -0.852 0.884", "H 2.375 1.025 2.972", "H 1.325 -1.108 2.493", "H 3.090 -0.284 1.059", "H -0.543 -2.267 -2.273", "H 1.557 -1.586 -3.281", "H 1.519 -2.465 -1.022"], "the reactants' complex": ["Si 1.321 1.479 -2.315", "O 1.481 0.406 -1.057", "Si 1.017 -1.106 -0.600", "O -0.531 -1.345 -1.106", "Si -1.413 -1.861 -2.419", "O 0.944 -1.096 1.022", "Si 1.634 -1.459 2.473", "C 2.163 -2.377 -1.265", "O -2.434 -0.645 0.780", "O -3.208 -0.157 -0.326", "S -3.061 1.506 -0.471", "O -3.812 1.690 -1.690", "O -1.624 1.755 -0.592", "O -3.636 2.061 0.735", "O -0.302 2.382 1.605", "O -1.621 0.817 3.133", "O 2.159 1.785 1.333", "H 1.069 2.820 -1.748", "H 0.209 1.056 -3.194", "H 2.588 1.491 -3.083", "H -2.496 -2.737 -1.924", "H -1.971 -0.694 -3.132", "H -0.515 -2.619 -3.321", "H 1.058 -0.564 3.501", "H 3.102 -1.274 2.400", "H 1.330 -2.868 2.817", "H 1.848 -3.387 -0.957", "H 2.189 -2.341 -2.366", "H 3.185 -2.201 -0.892", "H -1.617 -0.948 0.312", "H -2.019 0.246 2.446", "H -0.755 2.177 0.731", "H 0.700 2.149 1.517", "H -1.096 0.222 3.692", "H -0.747 1.758 2.294", "H 2.712 2.569 1.190", "H 2.149 1.309 0.477"], "saddle 1": ["Si -1.287 -4.005 0.595", "O -1.672 -2.433 0.294", "Si -0.936 -0.927 0.338", "O 0.631 -1.335 0.235", "Si 1.985 -1.561 -0.674", "O -1.676 -0.539 -1.213", "Si -2.709 -1.635 -2.091", "C -1.678 -0.206 1.862", "O -0.206 1.133 0.041", "O 0.759 1.238 -1.025", "S 0.132 2.190 -2.220", "O -1.161 1.555 -2.523", "O -0.019 3.523 -1.674", "O 1.138 2.031 -3.239", "O 1.727 4.419 0.383", "O 0.988 2.272 1.812", "O 3.031 0.660 2.481", "H -0.865 -4.167 2.008", "H -2.497 -4.818 0.335", "H -0.188 -4.450 -0.296", "H 2.523 -2.903 -0.351", "H 1.651 -1.495 -2.115", "H 3.002 -0.540 -0.333", "H -3.020 -0.824 -3.285", "H -1.944 -2.839 -2.451", "H -3.912 -1.900 -1.290", "H -1.463 -0.898 2.692", "H -1.339 0.798 2.140", "H -2.772 -0.187 1.730", "H -1.487 0.357 -1.703", "H 1.781 1.724 2.063", "H 1.140 4.245 -0.382", "H 1.440 5.276 0.734", "H 1.328 3.102 1.375", "H 0.347 1.649 0.906", "H 3.584 0.458 1.709", "H 3.645 1.029 3.135"], "intermediate 1": ["Si 1.229 1.570 3.459", "O 1.232 0.683 2.080", "Si 0.392 0.484 0.582", "O 2.008 0.019 -0.041", "Si 3.457 -0.017 0.907", "O -0.542 -0.790 1.123", "Si -0.318 -1.830 2.400", "C -0.250 2.226 0.434", "O -0.194 0.204 -1.147", "O -0.100 -1.182 -1.581", "S 0.853 -1.267 -2.922", "O 0.199 -0.496 -3.963", "O 0.887 -2.694 -3.127", "O 2.128 -0.671 -2.495", "O -3.169 -1.013 0.100", "O -2.601 -0.591 -4.120", "O -2.653 0.561 -1.839", "H -0.153 1.745 3.972", "H 2.045 0.853 4.469", "H 1.821 2.910 3.218", "H 4.433 -0.443 -0.120", "H 3.359 -1.031 1.966", "H 3.788 1.333 1.387", "H 1.023 -2.452 2.328", "H -0.481 -1.136 3.698", "H -1.364 -2.869 2.267", "H 0.602 2.923 0.486", "H -0.896 2.434 1.304", "H -0.821 2.442 -0.477", "H 2.104 -0.227 -1.033", "H -1.627 -0.600 -4.245", "H -3.765 -0.666 0.783", "H -2.266 -0.955 0.487", "H -2.725 0.104 -2.759", "H -2.953 -0.058 -4.851", "H -3.021 -0.069 -1.115", "H -1.662 0.569 -1.615"], "saddle 2": ["Si -0.192 -0.360 4.027", "O 0.387 -0.330 2.498", "Si 0.156 0.040 0.857", "O 1.636 0.862 0.729", "Si 2.849 0.978 1.881", "O 0.242 -1.544 0.323", "Si 0.746 -2.896 1.150", "C -1.550 0.985 1.193", "O -0.413 0.678 -0.661", "O 0.613 0.284 -2.009", "S 1.175 1.600 -2.576", "O 1.887 2.273 -1.369", "O 2.155 1.240 -3.568", "O 0.119 2.483 -3.017", "O -1.230 -2.423 -1.908", "O -2.060 1.114 -4.237", "O -2.438 -0.197 -2.077", "H -0.368 1.020 4.546", "H -1.499 -1.061 4.082", "H 0.788 -1.080 4.876", "H 2.376 1.711 3.075", "H 3.353 -0.360 2.252", "H 3.921 1.753 1.216", "H 0.726 -4.002 0.164", "H -0.177 -3.222 2.262", "H 2.120 -2.720 1.669", "H -2.151 1.494 0.433", "H -2.155 0.181 1.642", "H -1.233 1.729 1.942", "H -1.349 1.725 -3.952", "H 1.809 1.712 -0.500", "H -0.634 -2.113 -1.188", "H -0.647 -2.630 -2.655", "H -2.346 0.289 -2.982", "H -2.804 1.681 -4.496", "H -2.037 -1.145 -2.151", "H -1.775 0.249 -1.467"], "the products' complex": ["Si -0.724 3.421 2.454", "O 0.060 2.170 1.715", "Si 0.112 0.785 0.896", "O -1.105 -0.197 1.225", "Si -2.646 -0.639 1.616", "O 1.539 0.064 1.264", "Si 2.782 0.385 2.341", "C 1.031 1.853 -1.436", "O 0.077 1.044 -0.722", "O -2.151 -1.825 -1.406", "S -2.101 -1.004 -2.618", "O -2.070 0.515 -2.136", "O -0.871 -1.225 -3.386", "O -3.307 -1.076 -3.420", "O 1.886 -2.088 -0.386", "O -0.274 -3.366 -0.228", "O 1.768 -1.194 -2.737", "H -0.800 4.562 1.514", "H 0.051 3.800 3.656", "H -2.088 2.985 2.837", "H -2.924 -0.166 2.994", "H -3.608 -0.018 0.681", "H -2.735 -2.113 1.572", "H 3.748 -0.723 2.189", "H 3.405 1.681 1.994", "H 2.236 0.427 3.716", "H 0.803 1.767 -2.505", "H 2.051 1.489 -1.249", "H 0.947 2.904 -1.122", "H 1.828 -1.314 0.230", "H -1.253 0.704 -1.581", "H 1.876 -1.712 -1.363", "H 0.997 -2.632 -0.277", "H -0.576 -3.475 0.688", "H -0.959 -2.801 -0.668", "H 0.806 -1.192 -2.970", "H 2.190 -1.795 -3.370"], "saddle 3": ["Si 2.341 2.969 0.583", "O 1.884 1.488 1.119", "Si 0.675 0.392 0.633", "O 0.421 1.092 -0.848", "Si 0.319 0.843 -2.462", "O 1.710 -0.946 0.563", "Si 3.371 -0.900 0.361", "C -0.333 0.726 2.329", "O -0.782 -0.559 0.627", "O -0.990 -1.486 -0.860", "S -2.024 -2.636 -0.683", "O -1.594 -3.441 0.486", "O -1.962 -3.377 -1.931", "O -3.351 -2.050 -0.431", "O -3.375 2.140 -1.567", "O -3.147 0.426 0.294", "O 0.733 -3.181 1.371", "H 2.946 2.902 -0.771", "H 1.189 3.907 0.543", "H 3.354 3.495 1.530", "H 1.062 -0.378 -2.856", "H 0.928 2.015 -3.139", "H -1.091 0.732 -2.907", "H 3.757 -2.290 0.024", "H 4.053 -0.487 1.607", "H 3.724 0.007 -0.752", "H -1.255 0.225 2.637", "H 0.466 0.485 3.047", "H -0.505 1.811 2.263", "H -2.167 0.238 0.471", "H -0.233 -3.299 0.985", "H -3.046 1.777 -2.406", "H -2.816 2.917 -1.396", "H -3.222 1.116 -0.475", "H -3.450 -0.476 -0.041", "H 1.290 -3.904 1.027", "H 1.118 -2.292 1.026"]}, "run_times": ["search by a learned potential (OrbMol-v2) plus a model of solvation (37 atoms): 1,059 s on 32 vCPUs (Intel Xeon).", "convergence of saddles, with the descents to their ends, by B3LYP-D4 in C-PCM water, in PySCF, 5 runs (37 atoms): 1,468 to 3,269 s each on 16 vCPUs (AMD EPYC, Intel Xeon).", "relaxation of the lowest candidates by B3LYP-D4 in C-PCM water, in PySCF, 3 runs (37 atoms): 1,012 to 1,280 s each on 16 vCPUs (AMD EPYC, Intel Xeon).", "vibrations by B3LYP-D4 in C-PCM water, in PySCF, 12 runs (37 atoms): 946 to 2,393 s each on 32 vCPUs (AMD EPYC, Intel Xeon).", "def2-TZVPD single points in PySCF, in four functionals in SMD water, and in ωB97M-V also in C-PCM and a vacuum, 7 runs (37 atoms): 651 to 999 s each on 16 vCPUs (AMD EPYC).", "search by a learned potential (OrbMol-v2) plus a model of solvation, 3 runs (17 to 21 atoms): 274 to 750 s each on 16 vCPUs (AMD EPYC).", "relaxation of the lowest candidates by B3LYP-D4 in C-PCM water, in PySCF, 3 runs (17 to 21 atoms): 199 to 227 s each on 8 vCPUs (AMD EPYC).", "vibrations by B3LYP-D4 in C-PCM water, in PySCF, 3 runs (17 to 21 atoms): 281 to 472 s each on 16 vCPUs (AMD EPYC).", "search by a learned potential (OrbMol-v2) plus a model of solvation, 2 runs (7 to 8 atoms): 141 to 193 s each on 4 vCPUs (AMD EPYC).", "relaxation of the lowest candidates by B3LYP-D4 in C-PCM water, in PySCF, 2 runs (7 to 8 atoms): 51 to 68 s each on 4 vCPUs (AMD EPYC).", "vibrations by B3LYP-D4 in C-PCM water, in PySCF, 2 runs (7 to 8 atoms): 86 to 151 s each on 4 vCPUs (AMD EPYC).", "def2-TZVPD single points in PySCF, in four functionals in SMD water, and in ωB97M-V also in C-PCM and a vacuum, 5 runs (7 to 21 atoms): 83 to 458 s each on 4 vCPUs (AMD EPYC)."]}